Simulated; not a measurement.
{"formula": "CaFeF5", "space_group": "P2_1/c", "property": "refractive index and optical absorption", "method": {"name": "r²SCAN+U by independent particles, moved to HSE06's gap, without excitons, local fields, phonons or spin–orbit coupling", "program": "dft", "known_error": "We have no test on magnets, and in our tests on 54 other crystals with direct gaps over 1.2 eV, it missed the refractive index measured below the gap by 3% on average."}, "notes": ["In a magnet one shift for all transitions is crude, and those within an ion's own shell, which colour many such crystals, are missing.", "The onsets share the error of HSE06's gap. In our tests on 44 magnetic insulators of 3d metals, HSE06 missed the measured gap, mostly an edge of absorption, by 0.7 eV on average, and was usually too wide.", "Coordinates of k are in the reciprocal axes of the conventional cell.", "The remaining notes are on the crystal's structure and ground state.", "In our tests on five chlorides and bromides, the gap in r²SCAN with a U was up to 1.5 eV too narrow. We have tested no fluoride, whose gap may be several eV too narrow.", "r²SCAN+U can choose the wrong magnetic order, or give one to a crystal that really has none."], "caution": "Some of these results are doubtful; see the notes after them.", "values": {"refractive_index_at_long_wavelengths": 1.48, "electronic_permittivity": 2.19, "refractive_index_at_589_nm": 1.5, "refractive_index_at_589_nm_by_polarisation": {"along c": 1.48, "perpendicular to the bc plane": 1.5, "along b": 1.5}, "birefringence_at_long_wavelengths": 0.021, "birefringence_at_589_nm": 0.024, "abbe_number": 48, "onset_of_direct_absorption_at_1_per_μm_eV": 5.85, "onset_above_band_gap_eV": 0.75, "onset_of_direct_absorption_at_10_per_μm_eV": 6.03, "direct_absorption_at_589_nm_per_μm": 0, "efficiency_of_an_ideal_solar_cell_0.5_μm_thick_by_direct_absorption_percent": 0.0}, "structure": {"cell": {"a": 5.494, "b": 10.118, "c": 7.601, "beta": 109.8}, "sites": [["Ca", "4e", 0.0308, 0.02, 0.2549], ["Fe", "4e", 0.3934, 0.2457, 0.6], ["F", "4e", 0.104, 0.1196, 0.5551], ["F", "4e", 0.1434, 0.1117, 1.0036], ["F", "4e", 0.3254, 0.64, 0.3615], ["F", "4e", 0.3467, 0.2023, 0.3371], ["F", "4e", 0.3867, 0.6004, 0.8089]], "relaxed_in": "r²SCAN+U (U = 2.5 eV on Fe)", "starting_structure": "a calculated one from the Open Quantum Materials Database"}, "ground_state": {"method": "r²SCAN+U", "program": "dft", "energy_above_hull_meV_per_atom": 15, "magnetic_order": "antiferromagnetic"}, "notes_on_the_results": {"notes": ["Every transition is moved up by 1.34 eV, which makes the least direct gap 5.11 eV, as in HSE06. That is also its band gap, to within 0.02 eV.", "The transition across r²SCAN+U's least direct gap, at the zone-boundary point k = (0.5, 0, 0), is forbidden or nearly so: its Kane energy 2|p|²/m is under 0.01 eV. No transition at that point up to 3.0 eV higher has a mean Kane energy of 1 eV.", "Direct absorption that is under 1 per μm, but can still matter in a thick piece, begins at the least direct gap of 5.11 eV.", "Some polarisation reaches 1 per μm at 5.29 eV, but from 5.35 to 5.83 eV none does, and only at 5.88 eV do they all. The first polarisation lies along b and the last nearly perpendicular to the bc plane, 90° apart. In between, the strongest absorption falls back to 0.00 per μm, at 5.67 eV.", "Up to 12 eV, the mean ε₂, smoothed by 0.1 eV, has peaks of 1.8 at 6.5 eV, 1.8 at 6.8 eV, 1.3 at 8.7 eV and 0.69 at 10.3 eV.", "A weaker band lies below the main absorption, and the onset at 1 per μm may be either's.", "The remaining notes are on the crystal's structure and ground state.", "The crystal's relaxation moved far from the starting structure."]}, "run_times": {"this_property": ["HSE06 single point with band energies (28 atoms, 12 k-points, bands at 8 k-points, spin-polarised): 76 s on 16 vCPUs (AMD EPYC).", "r²SCAN+U single point with independent-particle optics (28 atoms, 108 k-points, 247 bands, k·p interpolation between the k-points, spin-polarised): 8.9 min on 16 vCPUs (Intel Xeon).", "r²SCAN+U single point with independent-particle optics (28 atoms, 108 k-points, 1 k-point for the optics, 89 empty bands, spin-polarised): 2.5 min on 16 vCPUs (AMD EPYC).", "Together these used 3.4 vCPU-hours."]}}